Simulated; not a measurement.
{"formula": "Fe2VGa", "space_group": "Fm-3m", "property": "surface energy and work function", "of": {"face": "(1 1 1)", "terminations": ["V, with Fe at 0.84 Å beneath it as cut", "Fe, with Ga at 0.84 Å beneath it as cut"]}, "method": {"name": "r²SCAN on a slab", "program": "dft", "known_error": "In our r²SCAN tests on four faces of Fe and Ni, work functions were 0.25 to 1.0 eV too low, and Fe's mean surface energy matched measurement; other magnets' are untested."}, "notes": ["The slab was started in the crystal's magnetic order, and no other was tried at the face.", "The surface stress is rough: in our test on one face of a metal, it went from 0.8 to 1.9 N/m with the mesh and the thickness.", "The moments are sizes, for each element's outermost atoms, however deep those lie. Each is within a sphere whose radius is about 0.4 of its atom's shortest bond, so a change in that bond at the face changes the value by that alone.", "The slab's two sides differ, so its energy and stress are their means, and any pair of numbers is in the order of the terminations.", "The slab is bare and stoichiometric. A learned potential (PET-OMat) chose its cut and starting positions, from which r²SCAN relaxed it, with its middle held. A reconstruction may have been missed, and no other thickness was tried.", "The remaining notes are on the crystal's structure and ground state.", "r²SCAN puts the magnetic metals Cr, Fe and Co too low in energy beside many of their compounds, so one that has been made can seem unstable, most of all where that element is among its competing phases.", "r²SCAN can give a metal moments that are too large, or that the real one lacks, and can choose the wrong order."], "caution": "The crystal's structure or ground state is in some doubt; see the notes after the results.", "structure": {"cell": {"a": 5.794}, "sites": [["Fe", "8c", 0.25, 0.25, 0.25], ["V", "4a", 0, 0, 0], ["Ga", "4b", 0.5, 0.5, 0.5]], "relaxed_in": "r²SCAN", "starting_structure": "a calculated one from the Materials Project", "slab": {"atoms": 32, "thickness_A": 13.4, "surface_cell": {"a": 4.11, "b": 7.07, "gamma": 90.0}}}, "values": {"mean_surface_energy_J_per_m2": 2.39, "work_function_eV": [3.75, 3.69], "mean_tensile_surface_stress_averaged_over_directions_N_per_m": -0.2, "outer_atoms_move_out_from_slab_middle_A": [{"V": -0.15}, {"Fe": -0.18}], "moment_within_spheres_of_topmost_atoms_μB": [{"Fe": 2.29}, {"Fe": 2.82}], "their_moment_within_spheres_in_the_crystal_μB": [{"Fe": 2.19}, {"Fe": 2.19}]}, "ground_state": {"method": "r²SCAN", "program": "dft", "energy_above_hull_meV_per_atom": 18, "magnetic_order": "antiferromagnetic"}, "notes_on_the_results": {"notes": ["The cut breaks 27.5 Fe–V (2.51 Å), 20.6 Fe–Fe (2.87 to 2.91 Å), 20.6 V–Ga (2.87 to 2.91 Å) and 13.8 Fe–Ga (2.51 Å) bonds per nm², for the two new faces together.", "Another cut of this face gives 2.47 J/m², as the mean of its two sides.", "The remaining notes are on the crystal's structure and ground state.", "In its magnetic order, a distortion strains the crystal by up to 0.8%, which is averaged out in the structure that is given."]}, "run_times": {"this_property": ["The learned potential PET-OMat, first guess at the structure, which DFT may not use (8 atoms): 7 s on 4 vCPUs (AMD EPYC).", "The learned potential PET-OMat, screening and relaxations of candidate slabs, 3 runs (at most 96 atoms): from 29 s (1 face) to 2.3 min (7 faces) on 16 vCPUs, summing to 3.5 min.", "r²SCAN relaxation in a fixed cell, 5 runs (spin-polarised, cell with vacuum): from 42 s (16 atoms, 81 k-points, 5 steps) to 3.3 min (32 atoms, 54 k-points, 6 steps) on 16 vCPUs (AMD EPYC), summing to 10 min.", "r²SCAN single point, 9 runs (spin-polarised): from 23 s (8 atoms, 2,240 k-points) to 3.6 min (32 atoms, 112 k-points, cell with vacuum) on 16 vCPUs, summing to 12 min.", "Together these used 6.8 vCPU-hours.", "These runs were for 5 cuts of its faces together."]}}